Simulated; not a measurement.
{"formula": "AgHg2InTe4", "space_group": "I-42m", "property": "vacancy", "of": {"defect": "Ag vacancy", "charge": 0}, "method": {"name": "r²SCAN+rVV10 supercell, relaxed in a fixed cell", "program": "dft", "known_error": "In 25 pure metals the vacancy's energy was 0.3 eV from the measured one on average and up to 1.1 eV off, and five vacancies other than O's in compounds with a gap were 0.2 to 1.1 eV too low; no alloy or metallic compound was checked, and of magnetic compounds only two oxides, whose O vacancies were 0.3 and 0.9 eV too high."}, "notes": ["It is in a supercell of 48 atoms that repeats every 12.1 Å.", "In the compound the chemical potential of Ag is at most its element's, and wherever it is lower, the vacancy costs less by as much.", "This functional tends to spread holes that may really be localised, with a distortion and a deep level, and no starting structure was made to localise a single one.", "Only the neutral defect was calculated, though in a crystal with a gap a charged one may cost less.", "The values leave out spin–orbit coupling.", "The remaining notes are on the crystal's structure and ground state.", "r²SCAN+rVV10 puts Cu's and Ag's filled d levels too high, so such a compound's gap is typically 0.6 to 1.1 eV too narrow, and can close."], "caution": "Some of these results are doubtful; see the notes after them.", "values": {"formation_energy_with_its_atom_put_in_its_element_eV": 0.37, "the_same_with_no_atom_moved_eV": 0.76, "element_as": "fcc Ag (space group Fm-3m)", "change_of_net_moment_muB": null}, "structure": {"cell": {"a": 6.5, "c": 12.903}, "sites": [["Ag", "2a", 0, 0, 0], ["Hg", "4d", 0, 0.5, 0.25], ["In", "2b", 0, 0, 0.5], ["Te", "8i", 0.2475, 0.2475, 0.1223]], "relaxed_in": "r²SCAN+rVV10", "starting_structure": "a calculated one, made by putting other elements into a structure from the Materials Project or the Crystallography Open Database and relaxing it with the learned potential PET-OMat"}, "ground_state": {"method": "r²SCAN+rVV10", "program": "dft", "energy_above_hull_meV_per_atom": 1, "magnetic_order": "none"}, "notes_on_the_results": {"notes": ["Relaxing moves the nearest atoms: 4 Te by 0.25 Å inwards.", "It has no moment in this cell, where both spins share an odd number of electrons equally, though a lone vacancy would have at least one unpaired. The crystal's gap in r²SCAN+rVV10 is 0.05 eV, and the vacancy leaves 1.0 holes in the valence band or near it. Electrons or holes crowd the band of so small a cell, and an estimate of that, 0.21 eV, has been taken off the energy. Even so, the vacancy's energy can lie 0.5 eV from a lone one's.", "A learned potential (PET-OMat) gave DFT its first guess, and found no other low minimum by pushing the atoms around this vacancy."]}, "run_times": {"this_property": ["The learned potential PET-OMat, relaxations of a supercell with a vacancy (47 atoms, 1 defect position): 23 s on 16 vCPUs (Intel Xeon).", "r²SCAN+rVV10 relaxation in a fixed cell, 2 runs (12 k-points, 5 steps): 85 s (47 atoms) and 88 s (48 atoms) on 16 vCPUs (AMD EPYC).", "r²SCAN+rVV10 single point, 4 runs (47 atoms): from 42 s (12 k-points) to 4.0 min (96 k-points) on 16 vCPUs, summing to 9.1 min.", "r²SCAN+rVV10 single point (8 atoms, 576 k-points): 63 s on 16 vCPUs (AMD EPYC).", "r²SCAN+rVV10 single point (8 atoms, 72 k-points): 19 s on 4 vCPUs (AMD EPYC).", "Together these used 3.6 vCPU-hours.", "Its runs, timed or not, include those on the perfect crystal, but not any shared ones behind its element's energy."]}}